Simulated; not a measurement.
{"formula": "MnAl12", "space_group": "Im-3", "property": "barrier to an atom's migration", "of": {"atom": "Al", "mechanism": "interstitial", "path": "the easiest"}, "method": {"name": "r²SCAN in a supercell, on paths from nudged elastic bands in the learned potential PET-OMat", "program": "The DFT code, with UPET 0.3.1 and ASE 3.30 for the paths"}, "notes": ["The barrier is the least energy, above the lowest form of one isolated interstitial, at which the hops that were found join into an endless path. The energy to make the interstitial, its binding to other defects, and zero-point motion are left out.", "The supercell has 52 atoms and repeats every 10.5 Å, with the crystal's lattice held. The interstitial is neutral, since the crystal is a metal.", "The potential's own figures, the hops' lengths and the size corrections come from structures that the learned potential PET-OMat relaxed and DFT didn't. The potential was trained on PBE.", "Each energy has its own size correction, for the strain between the defect and its periodic copies, which the potential finds in a cell of 312 atoms.", "PET-OMat takes no spins as input, and learned mostly from parallel ones.", "The search follows a limited number of forms and hops, and can miss a lower path.", "Fixed settings of the search for hops, unless a run says otherwise: BFGS relaxes the defect's forms to 0.015 eV/Å or for 150 steps, whichever comes first. Each hop is first relaxed halfway along, in up to 5 of the roomiest ways past the atoms in between. Only hops that may bear on a barrier, and a few more, get a band, by one of those ways. Another way gets one only if its middle lies below that band's top, so a lower way can be missed. A band starts with 5 to 9 images between its ends, and has springs of 1 eV/Å² and the improved tangent. FIRE moves it to 0.3 eV/Å or for 25 steps, and then, with its top image climbing and looser limits for the others, to 0.04 eV/Å or for 80 steps. A band that passes a resting place is split there. A top image that hasn't settled is then moved on its own, by BFGS. A hop is given up if its ends relax to other places, if over 0.12 eV/Å is left on its top image, or if an atom jumps over 2.2 Å between images. In a larger cell BFGS relaxes each form and saddle to 0.01 eV/Å or for 110 steps, with a saddle kept from moving along its band. Any band still running 120 minutes into the search is stopped, and so is any relaxation at 180 minutes.", "Fixed settings of DFT's correction of a hop: it takes up to 10 quasi-Newton steps, which start from the potential's force constants and move no atom over 0.2 Å. They end once the next is predicted to change the energy by under 0.02 eV, or 0.06 after the last that is allowed, and that change is added. A saddle whose first forces reach 0.15 eV/Å (rms) is also tested by a step off it, if any step is left.", "The remaining notes are on the crystal's structure and ground state.", "r²SCAN can give a metal moments that are too large, or that the real one lacks, and can choose the wrong order."], "values": {"barrier_eV": 0.77, "path_crosses_the_crystal": "in all three directions", "hops_calculated_in_DFT": [{"between": "two like interstitial sites", "atoms_move_by_Å": [2.74, 2.01], "saddle_above_the_lowest_form_eV": 0.77}], "neighbours_of_the_atom_that_moves_farthest": {"at_the_limiting_saddle": "8 Al at 2.42 to 2.73 Å", "nearest_other_atom_there": "Al at 3.39 Å"}, "size_correction_in_the_barrier_eV": 0.1, "by_the_learned_potential_alone": {"barrier_eV": 0.72, "energies_along_the_limiting_hop_without_size_correction_eV": [0.0, 0.16, 0.48, 0.62, 0.56, 0.28, 0.0], "limiting_hop_bows_by_Å": 0.3}}, "structure": {"cell": {"a": 7.457}, "sites": [["Mn", "2a", 0, 0, 0], ["Al", "24g", 0, 0.1868, 0.3042]], "relaxed_in": "r²SCAN", "starting_structure": "a calculated one from the Materials Project"}, "ground_state": {"method": "r²SCAN", "program": "dft", "energy_above_hull_meV_per_atom": 3, "magnetic_order": "antiferromagnetic"}, "notes_on_the_results": {"notes": ["As the potential relaxes it, without DFT, the interstitial is at (0.00, 0.00, 0.50), with 8 Al at 2.43 to 2.73 Å.", "The supercell's net moment is 0.0 μB with the interstitial at rest, and 0.3 at the saddle. Each was started from one pattern of spins, and other states of the spins or orbitals, which weren't searched, could shift the barrier.", "On the potential's interstitial and saddle, r²SCAN found forces of 0.07 eV/Å (rms). Relaxing them in r²SCAN moved atoms by up to 0.05 Å. That took 1 step for the interstitial and 1 step for the saddle.", "Of 4 candidate hops, the potential has a finished band for 2. Those with no finished band include one in which 2 atoms move, by 3.24 and 2.01 Å, whose roughly relaxed middle lies at 1.16 eV.", "In the supercell the potential has 0.62 eV for the saddle that limits its own easiest path, and on the same structures, with no atom moved, a second potential, MACE-MPA-0, has 0.53 eV."]}, "run_times": {"this_property": ["The learned potential PET-OMat, relaxations and nudged elastic bands for an interstitial's hops, then single points of the smaller cell in MACE-MPA-0 (53 atoms, at least 2 paths, minima and saddles relaxed again with 313 atoms): 3.6 min on 16 vCPUs (AMD EPYC).", "The learned potential PET-OMat, finite-difference Hessian to precondition DFT's steps, 2 runs (53 atoms): 31 s each on 4 vCPUs (AMD EPYC).", "r²SCAN single point, 4 runs (53 atoms, 4×4×4 k-mesh, spin-polarised): 32 to 75 s each on 16 vCPUs (AMD EPYC), summing to 3.6 min.", "Together these used 2.0 vCPU-hours."]}}